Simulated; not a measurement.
{"material": "A free film of non-polar orthorhombic (Pbcn) HfO2 with (001) faces, 5 layers of cations thick, at its crystal's own lattice, bare", "series": ["A free film of HfO2 with faces that come from the fluorite cube's {100}, 5 layers of cations thick, at its crystal's own lattice, bare. What changes is the phase and its face.", "A free film of non-polar orthorhombic (Pbcn) HfO2 with (001) faces, at its crystal's own lattice, bare. What changes is the thickness.", "A free film of a compound in the phase non-polar orthorhombic (Pbcn) with (001) faces, 5 layers of cations thick, at its crystal's own lattice, bare. What changes is the compound."], "method": "Plane-wave PAW DFT in VASP 6.6.1, with static nuclei and a 600 eV cutoff, on a neutral periodic film of Hf10O20 with 14 Å of vacuum and a dipole correction. It was cut from the crystal's r²SCAN+rVV10 structure (indexed on a cell of 4.899, 5.708 and 5.204 Å at 90.0°, 90.0° and 90.0°), with a face of 4.899 × 5.708 Å at 90.0°. Energies are on a 2×2 k-mesh that is shifted off Γ. Levels are on a 2×2 one with Γ, which can miss a band's edge, and so are HSE06's energies, as differences from r²SCAN+rVV10's. One-shot HSE06 is HSE06's energy and levels on r²SCAN+rVV10's orbitals, without self-consistency. There is no vibrational energy, substrate or electrode. The learned potential PET-MAD, with an electrostatic term of ours, relaxed 183 arrangements of a face on 1 cut between the layers of cations, with the inside held, and then 10 whole films. It also relaxed 4 starts made from the forms that like films take at another thickness or strain, in a smaller cell or in a like compound. With steps from PET-MAD, r²SCAN+rVV10 relaxed 1 structure. No larger cell was searched, and no other phase unless this film or a like one fell into it. Every atom was free, with no symmetry. The other functionals' values are single points on that structure and on its crystal's. By our own marks, a film keeps its phase if at most a twentieth of its middle layers' bonds break, as few are new, and as vectors they lie within 0.35 Å of the crystal's on average. A bond that moves by over 1.2 Å counts as broken.", "known_errors": ["r²SCAN+rVV10's bare surface energies, as means over Wulff shapes, against 17 measured on oxides, nearly all by calorimetry on powders: 28% off on average (our mark is 25%), and 7 are too large in size; the changes between them are 79% off (mark 50%), and 37 of 49 go the right way. This missed our marks. The measurements disagree too: monoclinic ZrO2 has 3.45 J/m² by its heat of solution (Radha et al., 2009), and 1.93 by that of adsorbing water (Drazin and Castro, 2015).", "r²SCAN+rVV10's shifts of the outer atoms, against 18 from diffraction on TiO2, Al2O3, MgO and ZnO: 64% off on average (our mark is 40%), and 12 are too large in size; 16 of 18 have the right sign. This missed our marks.", "The crystals' ionisation energies in HSE06, one-shot or self-consistent, against 9 from photoemission on oxides and GaN: 7% off on average (our mark is 10%), and 3 are too large in size; the changes between them are 71% off (mark 50%), and 24 of 27 go the right way. This missed our marks.", "A search with twice the effort, from another seed, found a lower form, by over 0.02 J/m², in 0 of 40 bare films that keep their phase. The largest gain was 0.00 J/m², or 0% of their mean surface energy.", "The records give the forms so found, but a film with no such start may have missed as much.", "In PBEsol, Quantum ESPRESSO's energies for each area differ from VASP's by 1.1% on average, in 82 of our bare films.", "On average over the 348 of our bare HfO2 films that had both, one-shot HSE06 differs from self-consistent HSE06 by 0.3% in the energy for each area, +0.05 eV (+0.6%) in the ionisation energy and +0.13 eV (+2.5%) in the gap.", "Another code, our DFT code, with its own PAW files, puts the polar, antipolar and tetragonal crystals' r²SCAN+rVV10 energies over the monoclinic's within 2.1 meV per cation of VASP's, and within 3.5%."], "thickness_at_the_crystal's_density_nm": 1.3, "r²SCAN+rVV10_phase": "Of the 24 bonds that its middle has as cut, it has broken 0, and it has made 0 new. As vectors they lie 0.05 Å from the crystal's. The coordination there is 5.9. So it keeps its phase.", "energies": {"about": "The film's energy over that of its crystal, for the area of its two faces, so it's their mean.", "surface_energy_J_per_m2": {"r²SCAN+rVV10": 2.028, "r²SCAN": 1.804, "PBEsol": 1.677, "LDA": 1.879, "one-shot HSE06": 1.66, "HSE06": 1.655, "spread_as_percent_of_the_main_value": 18}, "the_compound's_usual_phase": "monoclinic (P2₁/c)", "the_film's_energy_over_that_phase's_crystal_meV_per_cation": {"r²SCAN+rVV10": 828.3, "r²SCAN": 722.6, "PBEsol": 718.5, "LDA": 841.0, "one-shot HSE06": 644.9, "HSE06": 643.3}, "its_own_crystal's_part_of_that_meV_per_cation": {"r²SCAN+rVV10": 120.4, "r²SCAN": 92.7, "PBEsol": 133.1, "LDA": 184.9, "one-shot HSE06": 65.4, "HSE06": 65.5}}, "r²SCAN+rVV10_stress": {"about": "The film's stress beyond its crystal's, as the mean of its two faces. It's positive where a face would shrink, and x is along the cell's first axis.", "surface_stress_N_per_m": {"xx": 1.22, "yy": -1.11, "xy": -0.01}}, "levels_eV": {"the_top's_vacuum_over_the_bottom's": {"r²SCAN+rVV10": 0.0, "r²SCAN": 0.0, "PBEsol": 0.0, "LDA": 0.0, "HSE06": 0.0}, "about_the_edges": "Against the vacuum beside each face. The film's own edges are its last filled and first empty levels, wherever in the film they lie. The crystal's edges are those of the bulk, placed by the mean potential at the middle layers' cations, so they leave out surface states and confinement.", "the_film's_own_edges": {"r²SCAN+rVV10": {"top": {"ionisation_energy": 6.82, "electron_affinity": 2.76}, "bottom": {"ionisation_energy": 6.82, "electron_affinity": 2.75}, "gap": 4.07}, "one-shot HSE06": {"top": {"ionisation_energy": 7.58, "electron_affinity": 2.4}, "bottom": {"ionisation_energy": 7.58, "electron_affinity": 2.4}, "gap": 5.18}, "HSE06": {"top": {"ionisation_energy": 7.54, "electron_affinity": 2.46}, "bottom": {"ionisation_energy": 7.54, "electron_affinity": 2.46}, "gap": 5.08}}, "the_crystal's_edges": {"r²SCAN+rVV10": {"top": {"ionisation_energy": 7.67, "electron_affinity": 2.29}, "bottom": {"ionisation_energy": 7.67, "electron_affinity": 2.29}, "gap": 5.38}, "one-shot HSE06": {"top": {"ionisation_energy": 8.42, "electron_affinity": 1.82}, "bottom": {"ionisation_energy": 8.42, "electron_affinity": 1.82}, "gap": 6.6}, "HSE06": {"top": {"ionisation_energy": 8.4, "electron_affinity": 1.92}, "bottom": {"ionisation_energy": 8.4, "electron_affinity": 1.92}, "gap": 6.48}}}, "r²SCAN+rVV10_structure": {"about": "Coordinations are Hoppe's effective ones, with their weighted bond lengths. An anion's charge is Bader's, with its hydrogens'. A face's anions are those down to 1.2 Å under its outer layer of cations.", "space_group_within_0.05_A": "Pnc2", "its_cut_leaves_two_like_faces": true, "the_crystal": {"coordination": 5.9, "bond_A": 2.081, "bader_charge_e": 2.67, "anions": ["8 O on 3 cations at 2.09 Å, -1.33 e"]}, "layers_of_cations_from_the_top": {"coordination": [4.6, 5.9, 5.9, 5.9, 4.6], "bond_A": [2.02, 2.077, 2.085, 2.077, 2.02], "bader_charge_e": [2.6, 2.66, 2.67, 2.66, 2.6]}, "spacings_between_them_A": [2.568, 2.616, 2.616, 2.568], "their_changes_from_the_crystal's_percent": [-1.3, 0.5, 0.5, -1.3], "each_face's_anions_and_any_foreign_ones_inside": {"top": ["2 O on 2 cations at 1.96 Å, -1.26 e", "2 O on 3 cations at 2.14 Å, -1.36 e"], "bottom": ["2 O on 2 cations at 1.96 Å, -1.26 e", "2 O on 3 cations at 2.14 Å, -1.36 e"]}, "cell_A": [[4.899, 0.0, 0.0], [0.0, 5.708, 0.0], [0.0, 0.0, 26.1]], "fractional_positions": {"O": "0.2674 0.9229 0.7316; 0.2316 0.4230 0.7315; 0.7120 0.3765 0.6690; 0.7870 0.8766 0.6690; 0.2169 0.1178 0.6312; 0.2827 0.6180 0.6312; 0.7698 0.1011 0.5650; 0.7297 0.6010 0.5650; 0.2765 0.3899 0.5345; 0.2226 0.8899 0.5345; 0.7226 0.3899 0.4655; 0.7765 0.8899 0.4655; 0.2296 0.1010 0.4350; 0.2697 0.6011 0.4350; 0.7826 0.1179 0.3688; 0.7169 0.6178 0.3688; 0.2869 0.3767 0.3310; 0.2119 0.8765 0.3310; 0.7315 0.9230 0.2685; 0.7672 0.4229 0.2684", "Hf": "0.0382 0.1641 0.6986; 0.4611 0.6643 0.6986; 0.5116 0.3246 0.6002; 0.9878 0.8246 0.6002; 0.4997 0.6764 0.5000; 0.9997 0.1764 0.5000; 0.4877 0.3246 0.3998; 0.0115 0.8246 0.3998; 0.9610 0.1644 0.3014; 0.5381 0.6641 0.3014"}}, "run_times": ["a crystal's r²SCAN+rVV10 relaxation in VASP, with steps from PET-MAD, 2 runs (12 atoms): 415 to 473 s each on 16 vCPUs (AMD EPYC).", "a search of the faces with the learned potential PET-MAD, 2 runs (30 atoms): 98 to 270 s each on 16 vCPUs (AMD EPYC, Intel Xeon).", "a film's r²SCAN+rVV10 relaxation in VASP, with steps from PET-MAD (30 atoms): 446 s on 16 vCPUs (AMD EPYC).", "relaxations with the learned potential PET-MAD (30 atoms): 30 s on 8 vCPUs (AMD EPYC).", "a film's single points in VASP, in r²SCAN+rVV10, r²SCAN, PBEsol and the LDA, with Bader's charges by critic2 (30 atoms): 403 s on 16 vCPUs (AMD EPYC).", "a film's one-shot HSE06 single point in VASP, after one in r²SCAN+rVV10 (30 atoms): 332 s on 16 vCPUs (AMD EPYC).", "a film's HSE06 single point in VASP, after one in r²SCAN+rVV10 (30 atoms): 1,784 s on 16 vCPUs (Intel Xeon).", "a crystal's single points in VASP, in r²SCAN+rVV10, r²SCAN, PBEsol and the LDA, with Bader's charges by critic2 (12 atoms): 202 s on 8 vCPUs (AMD EPYC).", "a crystal's one-shot HSE06 single point in VASP, after one in r²SCAN+rVV10, 3 runs (12 atoms): 113 to 192 s each on 8 vCPUs (AMD EPYC).", "a crystal's HSE06 single point in VASP, after one in r²SCAN+rVV10 (12 atoms): 413 s on 16 vCPUs (Intel Xeon).", "a crystal's single points in VASP, in r²SCAN+rVV10, r²SCAN, PBEsol and the LDA, with Bader's charges by critic2, 2 runs (12 atoms): 176 to 228 s each on 16 vCPUs (AMD EPYC).", "a crystal's HSE06 single point in VASP, after one in r²SCAN+rVV10, 2 runs (12 atoms): 583 to 905 s each on 32 vCPUs (AMD EPYC)."]}